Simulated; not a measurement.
{"series": "A free film of tetragonal (P4₂/nmc) Hf0.5Zr0.5O2 with (001) faces, 6 layers of cations thick, at its crystal's own lattice, with n × (HF taken up) on each face of the cell", "what_changes": "the number n", "about": "These values are gathered from the members' own records, and the series may have further members that aren't given here. A pair of members is compared in the methods that have both. The methods disagree on it if two put it in opposite orders, each by more than any stated margin, and it's otherwise too close to tell if one is within that margin. Signs are counted likewise. A percentage is null where the mean size is within the margin. Agreement between methods doesn't show that they're right.", "quantities": [{"quantity": "the film's energy over the compound's usual crystal, against free HF at 0 K, in meV per cation", "methods_and_checks": ["Single points, in VASP unless another code is named, on r²SCAN+rVV10 structures that the learned potential PET-MAD searched, at 0 K with static nuclei. One-shot HSE06 is HSE06's energy and levels on r²SCAN+rVV10's orbitals, without self-consistency. It hasn't been checked against measurements. A search with twice the effort, from another seed, found a lower form, by over 0.02 J/m², in 3 of 34 films with an ending or moved ions that keep their phase. The largest gain was 0.09 J/m², or 8% of their mean surface energy. The records give the forms so found, but a film with no such start may have missed as much."], "members": [{"member": "n = 1", "note": "It has left its phase, as it was cut, and its middle fits the monoclinic (P2₁/c) crystal. The bare film that its change counts from is only metastable, 0.13 J/m² over one that has left the phase, in r²SCAN+rVV10.", "r²SCAN+rVV10": 102.9, "r²SCAN": 63.1, "PBEsol": 56.7, "LDA": 35.1, "one-shot HSE06": 58.4, "HSE06": 57.6}, {"member": "n = 2", "note": "A film that we count as having left this phase is 0.48 J/m² lower in r²SCAN+rVV10. Any faces with which it leaves its phase are passed over, so its faces needn't be those that it has at other thicknesses. The bare film that its change counts from is only metastable, 0.13 J/m² over one that has left the phase, in r²SCAN+rVV10.", "r²SCAN+rVV10": -54.5, "r²SCAN": -58.8, "PBEsol": -40.3, "LDA": -145.4, "one-shot HSE06": 0.9, "HSE06": -1.5}], "agreement": {"margin": 3.0, "all methods": {"on_each_member's_sign": {"agree": 1, "disagree": 0, "too_close_to_tell": 1}, "on_each_pair's_order": {"agree": 1, "disagree": 0}}, "r²SCAN against r²SCAN+rVV10": {"on_each_member's_sign": {"agree": 2, "disagree": 0}, "on_each_pair's_order": {"agree": 1, "disagree": 0}, "mean_difference": -22.1, "mean_absolute_difference_as_percent_of_the_mean_size": 28.0, "mean_absolute_difference_in_changes_between_members_as_percent_of_their_mean_size": 22.6}, "PBEsol against r²SCAN+rVV10": {"on_each_member's_sign": {"agree": 2, "disagree": 0}, "on_each_pair's_order": {"agree": 1, "disagree": 0}, "mean_difference": -16.0, "mean_absolute_difference_as_percent_of_the_mean_size": 38.4, "mean_absolute_difference_in_changes_between_members_as_percent_of_their_mean_size": 38.4}, "LDA against r²SCAN+rVV10": {"on_each_member's_sign": {"agree": 2, "disagree": 0}, "on_each_pair's_order": {"agree": 1, "disagree": 0}, "mean_difference": -79.4, "mean_absolute_difference_as_percent_of_the_mean_size": 100.8, "mean_absolute_difference_in_changes_between_members_as_percent_of_their_mean_size": 14.7}, "one-shot HSE06 against r²SCAN+rVV10": {"on_each_member's_sign": {"agree": 1, "disagree": 0, "too_close_to_tell": 1}, "on_each_pair's_order": {"agree": 1, "disagree": 0}, "mean_difference": 5.45, "mean_absolute_difference_as_percent_of_the_mean_size": 63.5, "mean_absolute_difference_in_changes_between_members_as_percent_of_their_mean_size": 63.5}, "HSE06 against r²SCAN+rVV10": {"on_each_member's_sign": {"agree": 1, "disagree": 0, "too_close_to_tell": 1}, "on_each_pair's_order": {"agree": 1, "disagree": 0}, "mean_difference": 3.85, "mean_absolute_difference_as_percent_of_the_mean_size": 62.5, "mean_absolute_difference_in_changes_between_members_as_percent_of_their_mean_size": 62.5}}}, {"quantity": "the film's gap, in eV", "methods_and_checks": ["Single points, in VASP unless another code is named, on r²SCAN+rVV10 structures that the learned potential PET-MAD searched, at 0 K with static nuclei. One-shot HSE06 is HSE06's energy and levels on r²SCAN+rVV10's orbitals, without self-consistency. The crystals' ionisation energies in HSE06, one-shot or self-consistent, against 9 from photoemission on oxides and GaN: 7% off on average (our mark is 10%), and 3 are too large in size; the changes between them are 71% off (mark 50%), and 24 of 27 go the right way. This missed our marks. A search with twice the effort, from another seed, found a lower form, by over 0.02 J/m², in 3 of 34 films with an ending or moved ions that keep their phase. The largest gain was 0.09 J/m², or 8% of their mean surface energy. The records give the forms so found, but a film with no such start may have missed as much. With hydrogen on the faces, the levels depend on which of several nearly tied arrangements is lowest. In 33 of our first 94 watered films with several forms, those within 0.1 eV of each other differed by over 0.5 eV in the vacuum's step, and by up to 1.9 eV, or 30% of an ionisation energy. One-shot gaps are wider than self-consistent ones by 10% in TiO2, 32% in CeO2, and within 5% of them in our other compounds that had both."], "members": [{"member": "n = 1", "note": "It has left its phase, as it was cut, and its middle fits the monoclinic (P2₁/c) crystal. The bare film that its change counts from is only metastable, 0.13 J/m² over one that has left the phase, in r²SCAN+rVV10.", "r²SCAN+rVV10": 4.63, "one-shot HSE06": 5.88, "HSE06": 5.77}, {"member": "n = 2", "note": "A film that we count as having left this phase is 0.48 J/m² lower in r²SCAN+rVV10. Any faces with which it leaves its phase are passed over, so its faces needn't be those that it has at other thicknesses. The bare film that its change counts from is only metastable, 0.13 J/m² over one that has left the phase, in r²SCAN+rVV10.", "r²SCAN+rVV10": 4.54, "one-shot HSE06": 5.86, "HSE06": 5.71}], "agreement": {"margin": 0.05, "all methods": {"on_each_member's_sign": {"agree": 2, "disagree": 0}, "on_each_pair's_order": {"agree": 0, "disagree": 0, "too_close_to_tell": 1}}, "one-shot HSE06 against r²SCAN+rVV10": {"on_each_member's_sign": {"agree": 2, "disagree": 0}, "on_each_pair's_order": {"agree": 0, "disagree": 0, "too_close_to_tell": 1}, "mean_difference": 1.29, "mean_absolute_difference_as_percent_of_the_mean_size": 28.0, "mean_absolute_difference_in_changes_between_members_as_percent_of_their_mean_size": 77.8}, "HSE06 against r²SCAN+rVV10": {"on_each_member's_sign": {"agree": 2, "disagree": 0}, "on_each_pair's_order": {"agree": 1, "disagree": 0}, "mean_difference": 1.15, "mean_absolute_difference_as_percent_of_the_mean_size": 25.2, "mean_absolute_difference_in_changes_between_members_as_percent_of_their_mean_size": 33.3}}}, {"quantity": "the energy of the change from the bare film, against free HF at 0 K, in eV for each (HF taken up)", "methods_and_checks": ["Single points, in VASP unless another code is named, on r²SCAN+rVV10 structures that the learned potential PET-MAD searched, at 0 K with static nuclei. One-shot HSE06 is HSE06's energy and levels on r²SCAN+rVV10's orbitals, without self-consistency. It hasn't been checked against measurements. A search with twice the effort, from another seed, found a lower form, by over 0.02 J/m², in 3 of 34 films with an ending or moved ions that keep their phase. The largest gain was 0.09 J/m², or 8% of their mean surface energy. The records give the forms so found, but a film with no such start may have missed as much."], "members": [{"member": "n = 1", "note": "It has left its phase, as it was cut, and its middle fits the monoclinic (P2₁/c) crystal. The bare film that its change counts from is only metastable, 0.13 J/m² over one that has left the phase, in r²SCAN+rVV10.", "r²SCAN+rVV10": -2.674, "r²SCAN": -2.586, "PBEsol": -2.531, "LDA": -3.022, "one-shot HSE06": -2.479, "HSE06": -2.478}, {"member": "n = 2", "note": "A film that we count as having left this phase is 0.48 J/m² lower in r²SCAN+rVV10. Any faces with which it leaves its phase are passed over, so its faces needn't be those that it has at other thicknesses. The bare film that its change counts from is only metastable, 0.13 J/m² over one that has left the phase, in r²SCAN+rVV10.", "r²SCAN+rVV10": -1.809, "r²SCAN": -1.659, "PBEsol": -1.557, "LDA": -2.053, "one-shot HSE06": -1.412, "HSE06": -1.416}], "agreement": {"margin": 0.03, "all methods": {"on_each_member's_sign": {"agree": 2, "disagree": 0}, "on_each_pair's_order": {"agree": 1, "disagree": 0}}, "r²SCAN against r²SCAN+rVV10": {"on_each_member's_sign": {"agree": 2, "disagree": 0}, "on_each_pair's_order": {"agree": 1, "disagree": 0}, "mean_difference": 0.119, "mean_absolute_difference_as_percent_of_the_mean_size": 5.3, "mean_absolute_difference_in_changes_between_members_as_percent_of_their_mean_size": 7.2}, "PBEsol against r²SCAN+rVV10": {"on_each_member's_sign": {"agree": 2, "disagree": 0}, "on_each_pair's_order": {"agree": 1, "disagree": 0}, "mean_difference": 0.197, "mean_absolute_difference_as_percent_of_the_mean_size": 8.8, "mean_absolute_difference_in_changes_between_members_as_percent_of_their_mean_size": 12.6}, "LDA against r²SCAN+rVV10": {"on_each_member's_sign": {"agree": 2, "disagree": 0}, "on_each_pair's_order": {"agree": 1, "disagree": 0}, "mean_difference": -0.296, "mean_absolute_difference_as_percent_of_the_mean_size": 13.2, "mean_absolute_difference_in_changes_between_members_as_percent_of_their_mean_size": 12.0}, "one-shot HSE06 against r²SCAN+rVV10": {"on_each_member's_sign": {"agree": 2, "disagree": 0}, "on_each_pair's_order": {"agree": 1, "disagree": 0}, "mean_difference": 0.296, "mean_absolute_difference_as_percent_of_the_mean_size": 13.2, "mean_absolute_difference_in_changes_between_members_as_percent_of_their_mean_size": 23.4}, "HSE06 against r²SCAN+rVV10": {"on_each_member's_sign": {"agree": 2, "disagree": 0}, "on_each_pair's_order": {"agree": 1, "disagree": 0}, "mean_difference": 0.294, "mean_absolute_difference_as_percent_of_the_mean_size": 13.1, "mean_absolute_difference_in_changes_between_members_as_percent_of_their_mean_size": 22.8}}}]}